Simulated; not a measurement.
{"formula": "C8H16Mn3N6O16", "space_group": "P-1", "property": "electric field gradients and quadrupole couplings", "method": {"name": "r²SCAN+U+rVV10 (U = 1.7 eV on Mn)", "program": "dft", "known_error": "In our tests on 74 crystals, none a known magnet or with a U, 83 quadrupole couplings lay typically 10% from the measured ones, but small ones can be far off, and in four salts with nearly degenerate d orbitals Fe's Mössbauer splittings were mostly 1.6 to 3 times too large."}, "notes": ["The gradients are for atoms at rest. Vzz is the tensor's principal value of largest size. A coupling is the size of eQVzz/h, for the isotope's tabulated quadrupole moment Q (Stone, IAEA, INDC(NDS)-0833, 2021). A site's number counts its element's sites in the structure's order.", "The gradients are those of the magnetic state, whose order, uneven filling of the orbitals or slight distortion can give a site a gradient or an asymmetry that the structure's symmetry forbids. Where it makes a site's atoms differ, the largest is given. An NQR line leaves out the hyperfine field of that order, which would split it.", "Our tests had no ²H, and no ¹⁴N in a molecule. Where water or a CH₃, NH₃ or NH₄ group turns, a measured coupling is an average, and can be far smaller.", "The remaining notes are on the crystal's structure and ground state.", "In our tests on oxides of divalent Mn or Ni, the gap in r²SCAN with a U was mostly too narrow, by up to 1.8 eV.", "r²SCAN+U+rVV10 can choose the wrong magnetic order, or give one to a crystal that really has none."], "caution": "Some of these results are doubtful; see the notes after them.", "values": {"sites": {"Mn1": {"Vzz_1e21_V_per_m2": 5.76, "asymmetry": 0.31, "Vzz_axis": "at 89° to its shortest bond (to O)", "isotope": "55Mn", "quadrupole_coupling_size_MHz": 46.0, "highest_NQR_line_MHz": 13.5}, "Mn2": {"Vzz_1e21_V_per_m2": 1.36, "asymmetry": 0.6, "Vzz_axis": "at 29° to its shortest bond (to O)", "isotope": "55Mn", "quadrupole_coupling_size_MHz": 10.9, "highest_NQR_line_MHz": 3.07}, "C1": {"Vzz_1e21_V_per_m2": 3.47, "asymmetry": 0.33}, "C2": {"Vzz_1e21_V_per_m2": 3.54, "asymmetry": 0.26}, "C3": {"Vzz_1e21_V_per_m2": -1.29, "asymmetry": 0.42}, "C4": {"Vzz_1e21_V_per_m2": -1.41, "asymmetry": 0.47}, "O1": {"Vzz_1e21_V_per_m2": -14.3, "asymmetry": 0.63, "isotope": "17O", "quadrupole_coupling_size_MHz": 8.88, "highest_NQR_line_MHz": 2.5}, "O2": {"Vzz_1e21_V_per_m2": -13.4, "asymmetry": 0.7, "isotope": "17O", "quadrupole_coupling_size_MHz": 8.28, "highest_NQR_line_MHz": 2.3}, "O3": {"Vzz_1e21_V_per_m2": -13.4, "asymmetry": 0.47, "isotope": "17O", "quadrupole_coupling_size_MHz": 8.31, "highest_NQR_line_MHz": 2.4}, "O4": {"Vzz_1e21_V_per_m2": -11.2, "asymmetry": 0.8, "isotope": "17O", "quadrupole_coupling_size_MHz": 6.95, "highest_NQR_line_MHz": 1.9}, "O5": {"Vzz_1e21_V_per_m2": -12.3, "asymmetry": 0.82, "isotope": "17O", "quadrupole_coupling_size_MHz": 7.59, "highest_NQR_line_MHz": 2.07}, "O6": {"Vzz_1e21_V_per_m2": -13.5, "asymmetry": 0.81, "isotope": "17O", "quadrupole_coupling_size_MHz": 8.36, "highest_NQR_line_MHz": 2.28}, "O7": {"Vzz_1e21_V_per_m2": 10.5, "asymmetry": 0.92, "isotope": "17O", "quadrupole_coupling_size_MHz": 6.52, "highest_NQR_line_MHz": 1.75}, "O8": {"Vzz_1e21_V_per_m2": -12.0, "asymmetry": 0.73, "isotope": "17O", "quadrupole_coupling_size_MHz": 7.43, "highest_NQR_line_MHz": 2.06}, "N1": {"Vzz_1e21_V_per_m2": -7.53, "asymmetry": 0.6, "isotope": "14N", "quadrupole_coupling_size_MHz": 3.72, "highest_NQR_line_MHz": 3.34}, "N2": {"Vzz_1e21_V_per_m2": -7.19, "asymmetry": 0.65, "isotope": "14N", "quadrupole_coupling_size_MHz": 3.55, "highest_NQR_line_MHz": 3.24}, "N3": {"Vzz_1e21_V_per_m2": -7.19, "asymmetry": 0.06, "isotope": "14N", "quadrupole_coupling_size_MHz": 3.55, "highest_NQR_line_MHz": 2.72}, "H1": {"Vzz_1e21_V_per_m2": 3.45, "asymmetry": 0.13, "isotope": "2H", "quadrupole_coupling_size_MHz": 0.238, "highest_NQR_line_MHz": 0.187}, "H2": {"Vzz_1e21_V_per_m2": 3.19, "asymmetry": 0.16, "isotope": "2H", "quadrupole_coupling_size_MHz": 0.22, "highest_NQR_line_MHz": 0.174}, "H3": {"Vzz_1e21_V_per_m2": 3.62, "asymmetry": 0.14, "isotope": "2H", "quadrupole_coupling_size_MHz": 0.25, "highest_NQR_line_MHz": 0.196}, "H4": {"Vzz_1e21_V_per_m2": 3.31, "asymmetry": 0.12, "isotope": "2H", "quadrupole_coupling_size_MHz": 0.229, "highest_NQR_line_MHz": 0.179}, "H5": {"Vzz_1e21_V_per_m2": 3.08, "asymmetry": 0.14, "isotope": "2H", "quadrupole_coupling_size_MHz": 0.213, "highest_NQR_line_MHz": 0.167}, "H6": {"Vzz_1e21_V_per_m2": 3.34, "asymmetry": 0.1, "isotope": "2H", "quadrupole_coupling_size_MHz": 0.231, "highest_NQR_line_MHz": 0.179}, "H7": {"Vzz_1e21_V_per_m2": 3.33, "asymmetry": 0.14, "isotope": "2H", "quadrupole_coupling_size_MHz": 0.23, "highest_NQR_line_MHz": 0.181}, "H8": {"Vzz_1e21_V_per_m2": 3.7, "asymmetry": 0.12, "isotope": "2H", "quadrupole_coupling_size_MHz": 0.255, "highest_NQR_line_MHz": 0.2}}}, "structure": {"cell": {"a": 7.115, "b": 7.213, "c": 9.628, "alpha": 80.69, "beta": 88.3, "gamma": 76.74}, "sites": [["Mn", "1a", 0, 0, 0], ["Mn", "2i", 0.2793, 0.64, 0.4083], ["C", "2i", 0.3151, 0.481, 0.7331], ["C", "2i", 0.3644, 0.9017, 0.8253], ["C", "2i", 0.4192, 0.8053, 0.9713], ["C", "2i", 0.4483, 0.3571, 0.8439], ["O", "2i", 0.0275, 0.2639, 0.5932], ["O", "2i", 0.0475, 0.2717, 0.0315], ["O", "2i", 0.1507, 0.5673, 0.7626], ["O", "2i", 0.1957, 0.0068, 0.8103], ["O", "2i", 0.2076, 0.3805, 0.3476], ["O", "2i", 0.3209, 0.9065, 0.4656], ["O", "2i", 0.3878, 0.4887, 0.6099], ["O", "2i", 0.4835, 0.8734, 0.727], ["N", "2i", 0.2882, 0.8323, 0.0735], ["N", "2i", 0.3724, 0.7281, 0.1916], ["N", "2i", 0.4129, 0.3129, 0.9813], ["H", "2i", 0.0339, 0.6496, 0.9062], ["H", "2i", 0.0978, 0.1581, 0.6636], ["H", "2i", 0.1065, 0.2709, 0.5087], ["H", "2i", 0.0808, 0.4058, 0.3014], ["H", "2i", 0.176, 0.3027, 0.0247], ["H", "2i", 0.3034, 0.2962, 0.2963], ["H", "2i", 0.3737, 0.8983, 0.56], ["H", "2i", 0.3986, 0.9716, 0.3979]], "relaxed_in": "r²SCAN+U+rVV10 (U = 1.7 eV on Mn)", "starting_structure": "a measured one from the Crystallography Open Database"}, "ground_state": {"method": "r²SCAN+U+rVV10", "program": "dft", "energy_above_hull_meV_per_atom": 115, "magnetic_order": "ferrimagnetic", "kind_of_order_is_decided_in_this_method": false}, "notes_on_the_results": {"notes": ["By Löwdin's projections, Mn1's d orbitals hold 5.19 electrons, and dxy + dx²−y² − (dxz + dyz)/2 − dz² is +0.03, with z along the axis of Vzz; Mn2's d orbitals hold 5.19 electrons, and dxy + dx²−y² − (dxz + dyz)/2 − dz² is +0.01, with z along the axis of Vzz. These counts move charge from anions to cations, so they compare only between sites with like neighbours, and to about 0.03 electron. A positive imbalance makes Vzz more positive, but uneven p orbitals, which aren't counted, often outweigh it.", "Where the asymmetry is near 1, Vzz's sign and axis say little.", "The remaining notes are on the crystal's structure and ground state.", "The magnetic order is undecided, since the lowest states are too close to rank with confidence.", "The gap depends on the order: in r²SCAN+U+rVV10 and on the same k-points, another state, with opposed spins and no net moment, has a gap that is 0.09 eV wider."]}, "run_times": {"this_property": ["r²SCAN+U+rVV10 single point with electric field gradients (49 atoms, 90 k-points, spin-polarised): 2.4 min on 16 vCPUs (AMD EPYC).", "r²SCAN+U+rVV10 single point (49 atoms, 90 k-points, spin-polarised): 3.4 min on 16 vCPUs (AMD EPYC).", "Together these used 94 vCPU-minutes."]}}